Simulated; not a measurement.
{"formula": "GaSiPS", "space_group": "P3m1", "property": "large polarons", "method": {"name": "r²SCAN+rVV10, by Fröhlich's model and Feynman's solution of it, from the band masses, the Born charges and the vibrations at Γ, with the response to a field in r²SCAN", "program": "dft", "known_error": "In our tests on six simple semiconductors and halides, the electrons' coupling lay within 20% of the value that follows from measurements in five (listed by Devreese, arXiv:cond-mat/0004497) and was half of it in CuCl (whose measured phonon we took from memory), and holes, edges of d or f bands and compounds of Pb, Bi or Po weren't tested."}, "notes": ["Masses are in electron masses, at the polar phonons' energy from each band edge, and α is the Fröhlich coupling. The model leaves out short-range forces, which can trap a carrier whatever its α.", "The remaining notes are on the crystal's structure and ground state.", "The gap in r²SCAN+rVV10 is typically 20 to 30% too narrow, by our tests."], "caution": "Some of these results are doubtful; see the notes after them.", "values": {"electron_frohlich_coupling": 0.285, "electron_polaron_binding_meV": 13, "electron_polaron_mass_m_e": 0.5, "hole_frohlich_coupling": 0.366, "hole_polaron_binding_meV": 17, "hole_polaron_mass_m_e": 0.52, "mean_longitudinal_polar_phonon_meV": 45}, "structure": {"cell": {"a": 3.557, "c": 7.755}, "sites": [["Ga", "1a", 0, 0, 0], ["Si", "1a", 0, 0, 0.3084], ["P", "1b", "1/3", "2/3", 0.4357], ["S", "1c", "2/3", "1/3", 0.8618]], "relaxed_in": "r²SCAN+rVV10", "starting_structure": "a calculated one from the Alexandria database"}, "ground_state": {"method": "r²SCAN+rVV10", "program": "dft", "energy_above_hull_meV_per_atom": 86, "magnetic_order": "none"}, "notes_on_the_results": {"notes": ["ε∞ is 7.11 and ε₀ is 8.57, and 1/ε∞ − 1/ε₀, as a mean over directions, is 0.0226. The longitudinal polar modes that screen most lie between 39 and 61 meV.", "Electrons, at L: the conductivity mass is 0.47, and α uses ⟨√m⟩² = 0.52. Summed over the polar modes, α is 0.29, and with a mean phonon of 45 meV the length √(ħ/2mω) is 12.8 Å. The polaron is bound by 12.8 meV, and its mass is 0.50. By direction and band, the masses run from about 0.33 to 1.4 or more, so one mass stands for them only roughly. Another valley at M, 0.05 eV further from the gap, is left out.", "Holes, at A: the conductivity mass is 0.47, and α uses ⟨√m⟩² = 0.77. Summed over the polar modes, α is 0.37, and with a mean phonon of 45 meV the length √(ħ/2mω) is 10.5 Å. The polaron is bound by 16.6 meV, and its mass is 0.52. With the band's anisotropy, the coupling is taken to add to the polaron's mass as α = 0.58 would in a round band. By direction and band, the masses run from about 0.16 to 2.5 or more, so one mass stands for them only roughly.", "With so narrow a calculated gap, ε∞ and a light band's mass can be far off, and the polarons' values with them."]}, "run_times": {"this_property": ["r²SCAN+rVV10 finite-difference Γ-point phonons with their ground state (4 atoms, 243 k-points): 22 s on 16 vCPUs (Intel Xeon).", "r²SCAN DFPT permittivity and Born charges with their ground state (4 atoms, 243 k-points, further k-points of its own for the field's response): 37 s on 4 vCPUs (Intel Xeon).", "r²SCAN+rVV10 single point with band energies, 4 runs (4 atoms, 144 k-points): from 7 s (bands at 7 k-points) to 16 s (bands at 98 k-points) on 4 vCPUs (Intel Xeon), summing to 40 s.", "Together these used 11 vCPU-minutes."]}}